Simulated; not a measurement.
{"formula": "Mn2Pd8Zn", "space_group": "C2/m", "property": "relaxed structure and formation energy", "method": {"name": "r²SCAN", "program": "dft", "known_error": "On magnetic metals in our tests, it missed measured formation enthalpies by 0.08 eV per atom and volumes by 2% on average. Its competing phases and elements may have used any of our builds. Put on one zero, their energies agreed within 0.13 meV per atom in nine of ten, but about one magnetic run in fifty ended in another state."}, "notes": ["A learned potential took the relaxation's first steps, and DFT finished it. No distortion of lower symmetry was looked for, except any that an order of spins or orbitals brings, so the crystal may be unstable against one.", "The hull is built from a list of measured and predicted phases of these elements, in the same method. Most of those were relaxed by a learned potential and then loosely by DFT, which in a few left the potential's cell as it was.", "In our tests the cohesive energies of 22 transition metals missed by 0.4 eV per atom on average, and a compound carries its elements' errors in proportion.", "The states at the Fermi level are averaged over about 0.1 eV.", "A label such as Pd1 counts that element's sites, in the structure's order.", "The formation energy is relative to antiferromagnetic δ-Mn (lower in r²SCAN than its usual form), fcc Pd (ferromagnetic in r²SCAN, unlike the real metal; the moments lower that metal by about 10 meV per Pd atom) and hcp Zn.", "Our list of phases has no other structure of this formula, so none was compared.", "r²SCAN can give a metal moments that are too large, or that the real one lacks, and can choose the wrong order."], "structure": {"cell": {"a": 13.848, "b": 3.977, "c": 6.117, "beta": 105.58}, "sites": [["Mn", "4i", 0.2757, 0, 0.3537], ["Pd", "4i", 0.0951, 0, 0.4556], ["Pd", "4i", 0.1784, 0, 0.9139], ["Pd", "4i", 0.3581, 0, 0.8081], ["Pd", "4i", 0.4569, 0, 0.2686], ["Zn", "2a", 0, 0, 0]], "relaxed_in": "r²SCAN", "before_relaxation": {"source": "a calculated one from the Alexandria database", "space_group": "C2/m", "cell": {"a": 13.958, "b": 4.009, "c": 6.195, "beta": 106.14}, "sites": [["Mn", "4i", 0.2769, 0, 0.3501], ["Pd", "4i", 0.0965, 0, 0.4576], ["Pd", "4i", 0.1779, 0, 0.9142], ["Pd", "4i", 0.3559, 0, 0.8041], ["Pd", "4i", 0.4575, 0, 0.2686], ["Zn", "2a", 0, 0, 0]]}}, "values": {"formation_energy_eV_per_atom": -0.372, "energy_above_hull_meV_per_atom": 24, "cohesive_energy_eV_per_atom": 4.07, "band_gap_eV": 0.0, "states_at_fermi_level_per_eV_per_atom": 0.48, "unenhanced_sommerfeld_coefficient_mJ_per_K2_per_mol_of_atoms": 1.14, "density_g_per_cm3": 10.51, "volume_Å3_per_atom": 14.75, "magnetic_order": "antiferromagnetic", "kind_of_order_is_decided_in_this_method": true, "net_moment_μB_per_formula_unit": 0.0, "dimensions_of_bonding": 3, "is_polar": false, "nearest_neighbours_Å": {"Pd–Zn": 2.66, "Mn–Pd": 2.67}, "neighbours": {"Mn": "10 Pd at 2.67 to 2.76 Å and 2 Mn at 2.89 Å [cuboctahedron]", "Pd1": "3 Mn (2 at 2.72 and 1 at 2.73 Å), 8 Pd at 2.73 to 2.83 Å and 1 Zn at 2.74 Å [cuboctahedron]", "Pd2": "1 Zn at 2.66 Å, 3 Mn (1 at 2.67 and 2 at 2.76 Å) and 8 Pd (2 at 2.73, 4 at 2.75 and 2 at 2.81 Å) [cuboctahedron]", "Pd3": "3 Mn (1 at 2.71 and 2 at 2.72 Å), 7 Pd (2 at 2.73, 4 at 2.75 and 1 at 2.78 Å) and 2 Zn at 2.82 Å [cuboctahedron]", "Pd4": "1 Mn at 2.70 Å, 9 Pd at 2.73 to 2.82 Å and 2 Zn at 2.75 Å [cuboctahedron]", "Zn": "12 Pd at 2.66 to 2.82 Å [cuboctahedron]"}, "shortest_distances_of_other_pairs_Å": {"Mn–Zn": 3.85, "Zn–Zn": 3.98}, "lowest_mixture_of_other_formulas": [{"formula": "MnPd3", "space_group": "I4/mmm", "share_of_atoms": 0.727, "formation_energy_eV_per_atom": -0.364, "structure_is_from": "the Materials Project"}, {"formula": "Pd2Zn", "space_group": "Pnma", "share_of_atoms": 0.273, "formation_energy_eV_per_atom": -0.48, "structure_is_from": "the Materials Project"}], "energy_above_that_mixture_meV_per_atom": 24}, "run_times": {"relaxation_and_ground_state": ["The learned potential PET-OMat, first guess at the structure, which DFT may not use (11 atoms): 8 s on 4 vCPUs (Intel Xeon).", "r²SCAN single point (11 atoms, 72 k-points, spin-polarised): 17 s on 4 vCPUs (AMD EPYC).", "r²SCAN single point, 18 runs (spin-polarised): from 8 s (11 atoms, 315 k-points, light settings) to 40 s (11 atoms, 600 k-points) on 16 vCPUs (AMD EPYC), summing to 6.1 min.", "r²SCAN relaxation, 2 runs (11 atoms, 240 k-points, spin-polarised, 5 steps): 18 to 27 s each on 16 vCPUs (AMD EPYC).", "r²SCAN single point with band energies (11 atoms, 600 k-points, bands at 404 k-points, spin-polarised): 77 s on 16 vCPUs (AMD EPYC).", "Together these used 2.2 vCPU-hours."]}}